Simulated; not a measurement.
{"formula": "Cs3Ce3SnSe8", "space_group": "R-3m", "property": "Bader charges", "method": {"name": "r²SCAN+rVV10, with Bader's analysis of the density", "program": "our DFT code", "known_error": "In our tests on over 100 crystals, our DFT code's and VASP's mean charges of an element differed by 0.01 e in the median, and by about 0.3 e at most, in perchlorates, where our DFT code's match a calculation with all the electrons."}, "notes": ["Sites are numbered by element in the order of the structure's list, and are given only where an element's atoms differ by 0.05 e or more.", "A Bader charge is not an oxidation state: in a salt it's usually smaller, and in an alloy it also counts how the atoms share the space.", "Our own script averages the atoms' charges, and gives any maximum of the density on a bond between two like atoms of a non-metal or metalloid to those atoms.", "Electrons between the atoms, as in an electride, count as an atom's unless the density has a maximum there.", "The values leave out spin–orbit coupling.", "The remaining notes are on the crystal's structure and ground state.", "r²SCAN leaves the 4f electron of trivalent Ce at the Fermi level, which can make an insulator a metal. A partly filled 4f shell has several states in r²SCAN, and a calculation can end in one that is up to 0.1 eV per atom above the lowest.", "r²SCAN+rVV10 can give a metal moments that are too large, or that the real one lacks, and can choose the wrong order."], "caution": "The crystal's structure or ground state is in some doubt; see the notes after the results.", "structure": {"cell": {"a": 8.544, "c": 25.35}, "sites": [["Cs", "9d", 0.5, 0, 0.5], ["Ce", "9e", 0.5, 0, 0], ["Sn", "3a", 0, 0, 0], ["Se", "6c", 0, 0, 0.27], ["Se", "18h", 0.1725, 0.8275, 0.6056]], "relaxed_in": "r²SCAN+rVV10", "starting_structure": "a calculated one from the Alexandria database"}, "values": {"mean_charges_e": {"Cs": 0.79, "Ce": 1.84, "Sn": 1.21, "Se": -1.14}, "charges_of_unlike_sites_e": {"Se1": -1.24, "Se2": -1.11}, "mean_basin_volumes_Å3": {"Cs": 38.7, "Ce": 21.0, "Sn": 19.8, "Se": 38.8}}, "ground_state": {"method": "r²SCAN+rVV10", "program": "our DFT code", "energy_above_hull_meV_per_atom": 51, "magnetic_order": "ferromagnetic", "kind_of_order_is_decided_in_this_method": false}, "notes_on_the_results": {"notes": ["The basins leave out 5% of the cell, where the density is under 0.001 electrons per bohr³.", "The remaining notes are on the crystal's structure and ground state.", "The magnetic order is undecided, since the lowest states are too close to rank with confidence.", "The ground state's Fermi level lies about 0.4 eV below a gap of about 0.4 eV, with 2 holes between them for every 15 atoms."]}, "run_times": {"this_property": ["Our DFT code, r²SCAN+rVV10 single point with Bader charges (15 atoms, 196 k-points, spin-polarised): 5.5 min on 16 vCPUs (Intel Xeon)."]}}